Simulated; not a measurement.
{"series": "Guests making the same hops into vacancies of amorphous NbN: hop 4, between sites of Nb", "what_changes": "the guest", "about": "These values are gathered from the members' own records, and the series may have further members that aren't given here. A pair of members is compared in the methods that have both. The methods disagree on it if two put it in opposite orders, each by more than any stated margin, and it's otherwise too close to tell if one is within that margin. Signs are counted likewise. A percentage is null where the mean size is within the margin. Agreement between methods doesn't show that they're right.", "quantities": [{"quantity": "the energy of putting the guest on that site, against both elements, in eV", "methods_and_checks": ["Plane-wave PAW DFT, on paths that a learned potential proposed, in cells of 100 to 120 atoms that learned potentials quenched. The other methods are single points on them, and PBEsol's and RPBE's are scaled to their own volumes. This sort of host hasn't been checked. In metallic glasses, changes between guests in the main method's mean activation over the host's own atom missed those in measured activation energies of diffusion by 105% of their size. Sites differ, and one guest's barriers in one host scatter by a median 60% of their mean."], "members": [{"member": "Li", "r²SCAN": 0.23, "PBEsol": 0.56, "RPBE": 0.09}, {"member": "Be", "r²SCAN": 0.76, "PBEsol": 1.05, "RPBE": 0.58}, {"member": "B", "r²SCAN": 1.58, "PBEsol": 1.76, "RPBE": 1.31}, {"member": "Na", "r²SCAN": 1.56, "PBEsol": 2.12, "RPBE": 1.64}, {"member": "Mg", "r²SCAN": 0.51, "PBEsol": 0.8, "RPBE": 0.55}, {"member": "Al", "r²SCAN": 0.7, "PBEsol": 0.84, "RPBE": 0.69}, {"member": "Si", "r²SCAN": 1.28, "PBEsol": 1.35, "RPBE": 1.18}, {"member": "P", "r²SCAN": 1.97, "PBEsol": 2.29, "RPBE": 1.92}, {"member": "K", "r²SCAN": 3.6, "PBEsol": 4.0, "RPBE": 3.84}, {"member": "Ti", "r²SCAN": -1.15, "PBEsol": -1.15, "RPBE": -1.09}, {"member": "V", "r²SCAN": -0.05, "PBEsol": 0.06, "RPBE": -0.03}, {"member": "Cr"}, {"member": "Mn"}, {"member": "Fe"}, {"member": "Co"}, {"member": "Ni"}, {"member": "Cu", "r²SCAN": 1.69, "PBEsol": 2.11, "RPBE": 1.59}, {"member": "Zn", "r²SCAN": 1.6, "PBEsol": 2.0, "RPBE": 1.56}, {"member": "Ga", "r²SCAN": 1.71, "PBEsol": 1.98, "RPBE": 1.65}, {"member": "Ge", "r²SCAN": 2.38, "PBEsol": 2.49, "RPBE": 2.24}, {"member": "Y", "r²SCAN": -0.18, "PBEsol": -0.07, "RPBE": -0.1}, {"member": "Zr", "r²SCAN": -0.83, "PBEsol": -0.84, "RPBE": -0.75}, {"member": "Mo", "r²SCAN": 1.01, "PBEsol": 1.06, "RPBE": 0.93}, {"member": "Ru", "r²SCAN": 1.53, "PBEsol": 1.93, "RPBE": 1.52}, {"member": "Rh", "r²SCAN": 1.37, "PBEsol": 1.77, "RPBE": 1.31}, {"member": "Pd", "r²SCAN": 1.41, "PBEsol": 1.83, "RPBE": 1.34}, {"member": "Ag", "r²SCAN": 2.49, "PBEsol": 2.88, "RPBE": 2.41}, {"member": "In", "r²SCAN": 2.59, "PBEsol": 2.97, "RPBE": 2.72}, {"member": "Sn", "r²SCAN": 3.14, "PBEsol": 3.32, "RPBE": 3.05}, {"member": "Sb", "r²SCAN": 3.49, "PBEsol": 3.65, "RPBE": 3.29}, {"member": "La", "r²SCAN": 1.32, "PBEsol": 1.42, "RPBE": 1.32}, {"member": "Hf", "r²SCAN": -0.84, "PBEsol": -0.85, "RPBE": -0.72}, {"member": "Ta", "r²SCAN": 0.11, "PBEsol": 0.03, "RPBE": 0.09}, {"member": "W", "r²SCAN": 1.48, "PBEsol": 1.43, "RPBE": 1.36}, {"member": "Re", "r²SCAN": 1.87, "PBEsol": 1.97, "RPBE": 1.77}, {"member": "Ir", "r²SCAN": 1.84, "PBEsol": 2.25, "RPBE": 1.82}, {"member": "Pt", "r²SCAN": 1.33, "PBEsol": 1.86, "RPBE": 1.32}, {"member": "Au", "r²SCAN": 2.23, "PBEsol": 2.69, "RPBE": 2.14}, {"member": "Bi", "r²SCAN": 3.86, "PBEsol": 4.13, "RPBE": 3.75}]}, {"quantity": "the guest's binding to the vacancy, positive where they attract, in eV", "methods_and_checks": ["Plane-wave PAW DFT, on paths that a learned potential proposed, in cells of 100 to 120 atoms that learned potentials quenched. The other methods are single points on them, and PBEsol's and RPBE's are scaled to their own volumes. This sort of host hasn't been checked. In metallic glasses, changes between guests in the main method's mean activation over the host's own atom missed those in measured activation energies of diffusion by 105% of their size. Sites differ, and one guest's barriers in one host scatter by a median 60% of their mean."], "members": [{"member": "Li", "note": "The guest's places with and without the vacancy are 1.9 Å apart, so the difference between two sites would count as binding."}, {"member": "Be", "note": "The guest's places with and without the vacancy are 2.2 Å apart, so the difference between two sites would count as binding."}, {"member": "B", "note": "The guest's places with and without the vacancy are 2.5 Å apart, so the difference between two sites would count as binding."}, {"member": "Na", "note": "The guest's places with and without the vacancy are 1.3 Å apart, so the difference between two sites might count as binding."}, {"member": "Mg", "note": "The pair falls from its start with hardly any barrier, so that is no resting place."}, {"member": "Al", "r²SCAN": 0.22, "PBEsol": 0.14, "RPBE": 0.17}, {"member": "Si", "r²SCAN": -0.14, "PBEsol": -0.18, "RPBE": -0.21}, {"member": "P", "note": "The guest's places with and without the vacancy are 1.3 Å apart, so the difference between two sites might count as binding."}, {"member": "K", "note": "Its record lists a doubt.", "r²SCAN": 1.26, "PBEsol": 1.41, "RPBE": 1.35}, {"member": "Ti", "r²SCAN": -0.1, "PBEsol": -0.2, "RPBE": -0.1}, {"member": "V", "r²SCAN": -0.28, "PBEsol": -0.25, "RPBE": -0.19}, {"member": "Cr"}, {"member": "Mn"}, {"member": "Fe"}, {"member": "Co"}, {"member": "Ni"}, {"member": "Cu", "note": "The guest's places with and without the vacancy are 1.8 Å apart, so the difference between two sites would count as binding."}, {"member": "Zn", "note": "The guest's places with and without the vacancy are 2.6 Å apart, so the difference between two sites would count as binding."}, {"member": "Ga", "note": "The pair falls from its start with hardly any barrier, so that is no resting place."}, {"member": "Ge", "note": "Its record lists a doubt.", "r²SCAN": -0.59, "PBEsol": -0.47, "RPBE": -0.64}, {"member": "Y", "r²SCAN": 0.75, "PBEsol": 0.71, "RPBE": 0.61}, {"member": "Zr", "r²SCAN": 0.24, "PBEsol": 0.17, "RPBE": 0.2}, {"member": "Mo", "r²SCAN": -0.41, "PBEsol": -0.3, "RPBE": -0.35}, {"member": "Ru", "r²SCAN": -0.21, "PBEsol": -0.08, "RPBE": -0.23}, {"member": "Rh", "r²SCAN": -0.16, "PBEsol": -0.02, "RPBE": -0.22}, {"member": "Pd", "r²SCAN": -0.7, "PBEsol": -0.47, "RPBE": -0.66}, {"member": "Ag", "note": "The guest's places with and without the vacancy are 1.8 Å apart, so the difference between two sites might count as binding."}, {"member": "In", "note": "The guest's places with and without the vacancy are 1.6 Å apart, so the difference between two sites might count as binding."}, {"member": "Sn", "note": "The guest's places with and without the vacancy are 2.4 Å apart, so the difference between two sites would count as binding."}, {"member": "Sb", "note": "The guest's places with and without the vacancy are 2.5 Å apart, so the difference between two sites would count as binding."}, {"member": "La", "note": "Its record lists a doubt.", "r²SCAN": 1.47, "PBEsol": 1.54, "RPBE": 1.4}, {"member": "Hf", "r²SCAN": 0.2, "PBEsol": 0.13, "RPBE": 0.18}, {"member": "Ta", "r²SCAN": 0.08, "PBEsol": 0.01, "RPBE": 0.08}, {"member": "W", "r²SCAN": -0.28, "PBEsol": -0.18, "RPBE": -0.21}, {"member": "Re", "r²SCAN": -0.4, "PBEsol": -0.38, "RPBE": -0.43}, {"member": "Ir", "note": "Its record lists a doubt.", "r²SCAN": -0.26, "PBEsol": -0.1, "RPBE": -0.28}, {"member": "Pt", "r²SCAN": -0.88, "PBEsol": -0.57, "RPBE": -0.83}, {"member": "Au", "note": "The guest's places with and without the vacancy are 1.7 Å apart, so the difference between two sites might count as binding."}, {"member": "Bi", "note": "The guest's places with and without the vacancy are 2.1 Å apart, so the difference between two sites would count as binding."}]}, {"quantity": "the hop's barrier, in eV", "methods_and_checks": ["Plane-wave PAW DFT, on paths that a learned potential proposed, in cells of 100 to 120 atoms that learned potentials quenched. The other methods are single points on them, and PBEsol's and RPBE's are scaled to their own volumes. This sort of host hasn't been checked. In metallic glasses, changes between guests in the main method's mean activation over the host's own atom missed those in measured activation energies of diffusion by 105% of their size. Sites differ, and one guest's barriers in one host scatter by a median 60% of their mean."], "members": [{"member": "Li", "note": "From both sites the guest relaxed to within 1 Å of one place, so it makes no hop between them."}, {"member": "Be", "note": "Its record lists a doubt.", "r²SCAN": 0.71, "PBEsol": 0.74, "RPBE": 0.66}, {"member": "B", "note": "From both sites the guest relaxed to within 1 Å of one place, so it makes no hop between them."}, {"member": "Na", "note": "From both sites the guest relaxed to within 1 Å of one place, so it makes no hop between them."}, {"member": "Mg", "note": "The guest hardly rests at its start, as its path rises by under 0.05 eV, on the band or in the single points."}, {"member": "Al", "r²SCAN": 0.32, "PBEsol": 0.24, "RPBE": 0.26}, {"member": "Si", "r²SCAN": 0.91, "PBEsol": 0.68, "RPBE": 0.87}, {"member": "P", "note": "Its record lists a doubt.", "r²SCAN": 0.21, "PBEsol": 0.22, "RPBE": 0.12}, {"member": "K", "note": "From both sites the guest relaxed to within 1 Å of one place, so it makes no hop between them."}, {"member": "Ti", "r²SCAN": 0.41, "PBEsol": 0.35, "RPBE": 0.47}, {"member": "V", "r²SCAN": 0.36, "PBEsol": 0.42, "RPBE": 0.53}, {"member": "Cr"}, {"member": "Mn"}, {"member": "Fe"}, {"member": "Co"}, {"member": "Ni"}, {"member": "Cu", "note": "From both sites the guest relaxed to within 1 Å of one place, so it makes no hop between them."}, {"member": "Zn", "note": "From both sites the guest relaxed to within 1 Å of one place, so it makes no hop between them."}, {"member": "Ga", "note": "The guest hardly rests at its start, as its path rises by under 0.05 eV, on the band or in the single points."}, {"member": "Ge", "note": "Its record lists a doubt.", "r²SCAN": 0.08, "PBEsol": 0.1, "RPBE": -0.02}, {"member": "Y", "r²SCAN": 0.06, "PBEsol": 0.11, "RPBE": 0.0}, {"member": "Zr", "r²SCAN": 0.37, "PBEsol": 0.48, "RPBE": 0.39}, {"member": "Nb", "r²SCAN": 0.47, "PBEsol": 0.57, "RPBE": 0.51}, {"member": "Mo", "r²SCAN": 0.48, "PBEsol": 0.53, "RPBE": 0.63}, {"member": "Ru", "r²SCAN": 0.93, "PBEsol": 1.02, "RPBE": 0.84}, {"member": "Rh", "r²SCAN": 0.56, "PBEsol": 0.68, "RPBE": 0.5}, {"member": "Pd", "r²SCAN": 0.06, "PBEsol": 0.1, "RPBE": 0.07}, {"member": "Ag", "note": "From both sites the guest relaxed to within 1 Å of one place, so it makes no hop between them."}, {"member": "In", "note": "Its record lists a doubt.", "r²SCAN": 0.2, "PBEsol": 0.11, "RPBE": 0.16}, {"member": "Sn", "note": "From both sites the guest relaxed to within 1 Å of one place, so it makes no hop between them."}, {"member": "Sb", "note": "From both sites the guest relaxed to within 1 Å of one place, so it makes no hop between them."}, {"member": "La", "note": "From both sites the guest relaxed to within 1 Å of one place, so it makes no hop between them."}, {"member": "Hf", "r²SCAN": 0.33, "PBEsol": 0.46, "RPBE": 0.36}, {"member": "Ta", "r²SCAN": 0.44, "PBEsol": 0.56, "RPBE": 0.49}, {"member": "W", "r²SCAN": 0.51, "PBEsol": 0.52, "RPBE": 0.68}, {"member": "Re", "r²SCAN": 0.75, "PBEsol": 0.63, "RPBE": 0.76}, {"member": "Ir", "note": "Its record lists a doubt.", "r²SCAN": 0.79, "PBEsol": 0.79, "RPBE": 0.7}, {"member": "Pt", "r²SCAN": 0.19, "PBEsol": 0.27, "RPBE": 0.13}, {"member": "Au", "note": "The guest hardly rests at its start, as its path rises by under 0.05 eV, on the band or in the single points."}, {"member": "Bi", "note": "From both sites the guest relaxed to within 1 Å of one place, so it makes no hop between them."}]}, {"quantity": "the energy of forming the vacancy beside the guest and making the hop, over that for the host's own atom, in eV", "methods_and_checks": ["Plane-wave PAW DFT, on paths that a learned potential proposed, in cells of 100 to 120 atoms that learned potentials quenched. The other methods are single points on them, and PBEsol's and RPBE's are scaled to their own volumes. This sort of host hasn't been checked. In metallic glasses, changes between guests in the main method's mean activation over the host's own atom missed those in measured activation energies of diffusion by 105% of their size. Sites differ, and one guest's barriers in one host scatter by a median 60% of their mean."], "members": [{"member": "Li", "note": "From both sites the guest relaxed to within 1 Å of one place, so it makes no hop between them."}, {"member": "Be", "note": "The guest's places with and without the vacancy are 2.2 Å apart, so the difference between two sites would count as binding."}, {"member": "B", "note": "From both sites the guest relaxed to within 1 Å of one place, so it makes no hop between them."}, {"member": "Na", "note": "From both sites the guest relaxed to within 1 Å of one place, so it makes no hop between them."}, {"member": "Mg", "note": "The guest hardly rests at its start, as its path rises by under 0.05 eV, on the band or in the single points."}, {"member": "Al", "r²SCAN": -0.37, "PBEsol": -0.47, "RPBE": -0.43}, {"member": "Si", "r²SCAN": 0.57, "PBEsol": 0.3, "RPBE": 0.56}, {"member": "P", "note": "The guest's places with and without the vacancy are 1.3 Å apart, so the difference between two sites might count as binding."}, {"member": "K", "note": "From both sites the guest relaxed to within 1 Å of one place, so it makes no hop between them."}, {"member": "Ti", "r²SCAN": 0.04, "PBEsol": -0.02, "RPBE": 0.06}, {"member": "V", "r²SCAN": 0.16, "PBEsol": 0.09, "RPBE": 0.21}, {"member": "Cr"}, {"member": "Mn"}, {"member": "Fe"}, {"member": "Co"}, {"member": "Ni"}, {"member": "Cu", "note": "From both sites the guest relaxed to within 1 Å of one place, so it makes no hop between them."}, {"member": "Zn", "note": "From both sites the guest relaxed to within 1 Å of one place, so it makes no hop between them."}, {"member": "Ga", "note": "The guest hardly rests at its start, as its path rises by under 0.05 eV, on the band or in the single points."}, {"member": "Ge", "note": "Its record lists a doubt.", "r²SCAN": 0.2, "PBEsol": 0.0, "RPBE": 0.1}, {"member": "Y", "r²SCAN": -1.16, "PBEsol": -1.18, "RPBE": -1.12}, {"member": "Zr", "r²SCAN": -0.34, "PBEsol": -0.27, "RPBE": -0.32}, {"member": "Mo", "r²SCAN": 0.42, "PBEsol": 0.25, "RPBE": 0.47}, {"member": "Ru", "r²SCAN": 0.66, "PBEsol": 0.53, "RPBE": 0.55}, {"member": "Rh", "r²SCAN": 0.26, "PBEsol": 0.13, "RPBE": 0.2}, {"member": "Pd", "r²SCAN": 0.29, "PBEsol": 0.0, "RPBE": 0.22}, {"member": "Ag", "note": "From both sites the guest relaxed to within 1 Å of one place, so it makes no hop between them."}, {"member": "In", "note": "The guest's places with and without the vacancy are 1.6 Å apart, so the difference between two sites might count as binding."}, {"member": "Sn", "note": "From both sites the guest relaxed to within 1 Å of one place, so it makes no hop between them."}, {"member": "Sb", "note": "From both sites the guest relaxed to within 1 Å of one place, so it makes no hop between them."}, {"member": "La", "note": "From both sites the guest relaxed to within 1 Å of one place, so it makes no hop between them."}, {"member": "Hf", "r²SCAN": -0.34, "PBEsol": -0.24, "RPBE": -0.33}, {"member": "Ta", "r²SCAN": -0.11, "PBEsol": -0.03, "RPBE": -0.1}, {"member": "W", "r²SCAN": 0.33, "PBEsol": 0.13, "RPBE": 0.38}, {"member": "Re", "r²SCAN": 0.68, "PBEsol": 0.43, "RPBE": 0.67}, {"member": "Ir", "note": "Its record lists a doubt.", "r²SCAN": 0.59, "PBEsol": 0.32, "RPBE": 0.46}, {"member": "Pt", "r²SCAN": 0.6, "PBEsol": 0.27, "RPBE": 0.45}, {"member": "Au", "note": "The guest hardly rests at its start, as its path rises by under 0.05 eV, on the band or in the single points."}, {"member": "Bi", "note": "From both sites the guest relaxed to within 1 Å of one place, so it makes no hop between them."}]}]}